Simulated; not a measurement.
{"formula": "Ti5O", "space_group": "C2/c", "property": "Bader charges", "method": {"name": "r²SCAN, with Bader's analysis of the density", "program": "our DFT code", "known_error": "In our tests on over 100 crystals, our DFT code's and VASP's mean charges of an element differed by 0.01 e in the median, and by about 0.3 e at most, in perchlorates, where our DFT code's match a calculation with all the electrons."}, "notes": ["Sites are numbered by element in the order of the structure's list, and are given only where an element's atoms differ by 0.05 e or more.", "A Bader charge is not an oxidation state: in a salt it's usually smaller, and in an alloy it also counts how the atoms share the space.", "Our own script averages the atoms' charges, and gives any maximum of the density on a bond between two like atoms of a non-metal or metalloid to those atoms.", "Electrons between the atoms, as in an electride, count as an atom's unless the density has a maximum there."], "values": {"mean_charges_e": {"Ti": 0.3, "O": -1.5}, "charges_of_unlike_sites_e": {"Ti1": 0.52, "Ti2": 0.23, "Ti3": 0.26}, "mean_basin_volumes_Å3": {"Ti": 15.9, "O": 9.5}}, "structure": {"cell": {"a": 9.902, "b": 5.101, "c": 7.578, "beta": 111.22}, "sites": [["Ti", "4e", 0, 0.1592, 0.25], ["Ti", "8f", 0.1042, 0.3304, 0.9489], ["Ti", "8f", 0.2006, 0.1658, 0.6468], ["O", "4a", 0, 0, 0]], "relaxed_in": "r²SCAN", "starting_structure": "a calculated one from the Alexandria database"}, "ground_state": {"method": "r²SCAN", "program": "our DFT code", "energy_above_hull_meV_per_atom": 11, "magnetic_order": "none"}, "run_times": {"this_property": ["Our DFT code, r²SCAN single point with Bader charges (12 atoms, 480 k-points): 23 s on 16 vCPUs (AMD EPYC)."]}}